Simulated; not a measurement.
{"subject": "Segregation of O in place of N to the Σ7 (21-30) twin boundary of TaN (WC type)", "series": ["Guests in place of N at the Σ7 (21-30) twin boundary of TaN (WC type), in which the guest changes", "O in place of N at the grain boundaries of TaN (WC type), in which the boundary changes"], "method": "Plane-wave PAW r²SCAN, at a cutoff of 540 eV, with no spin–orbit coupling, zero-point energy or entropy. The periodic cell has 208 sites and one guest for every 0.90 nm² of the boundary, 9.7 Å from its images. Its size is fixed, and its second boundary, whose atoms are held, is 13.0 Å away. The learned potential PET-MAD proposed forms at the boundary from 48 starts. r²SCAN relaxed 7 of those forms, mostly the likeliest to be lowest. The perfect crystal, in a cell of 128 sites, was searched likewise. Throughout, the perfect crystal included, the guest replaces one N atom. It may prefer another sort of site, which isn't compared here. A guest beside a vacancy wasn't tried, and a large one may lie lower there. Relaxations ran to 0.015 eV/Å, looser than the program's default, on 4 k-points with a Gaussian smearing of 0.25 eV. Each energy is a single point on 23 k-points, at a smearing of 0.15 eV, with a search for lower electronic states, extrapolated to no smearing. In those the program solves a few k-points and interpolates to the rest, which isn't its default, and the search's trials take a coarser mesh. The other cells' meshes are about as dense. The other methods are such single points on r²SCAN's lowest structures, scaled to their own volume of TaN: PBEsol (510 eV, lengths × 0.9954) and RPBE (510 eV, lengths × 1.0098). Neighbours are an element's atoms up to 1.25 times as far as its nearest. A segregation energy is a form's energy less that of the guest's lowest form in the perfect crystal, so a negative one means that the boundary binds it. Whether the guest would dissolve or precipitate isn't tested.", "known_errors": "In our tests on 6 cases in conducting compounds, twice the area moved the lowest segregation energy by 0.03 eV on average (3% of the mean size, and at most 0.05 eV), and the change in the work of separation by 0.02 eV on average (2% of the mean size, and at most 0.03 eV). Harder searches on other potentials found a form over 0.05 eV lower, in the bulk or at the boundary, in 1 of 20 random cases, and on the faces in 1 of 20. The wider cells were of NiAl, RuAl and TiN, the searches were in those, ZrN and TaN, and neither had a silicide or an antisite.", "lab_check": "Too few measurements could be compared to pass or fail our segregation energies in conducting compounds. Against the only one, a loosely measured free energy in NiAl, r²SCAN bound the guest too strongly, by 438% of the measured size.", "clean_boundary": {"method": "r²SCAN", "crystal": "WC type", "sigma": 7, "disorientation_deg": 38.21, "energy_J_m2": 2.008, "excess_volume_A": 0.55, "work_of_separation_J_m2": 4.87, "roomiest_hole_radius_A": 2.34, "roomiest_hole_radius_in_the_bulk_A": 1.84, "repeat_in_coincidence_cells": 1, "found_by": "A search of 1,916 trials on interatomic potentials, ranked by the learned PET-MAD, varied the grains' slide, the boundary's number of atoms and its repeat, at the crystal's composition. r²SCAN relaxed the lowest candidates, and this is the lowest of those that ended soundly, or the simplest that ties with it. Another form lies within 3% of its energy."}, "in_the_perfect_crystal": [{"form": "in place of N", "r²SCAN": {"site_without_the_guest": {"neighbours": "6 Ta at a mean 2.23 Å and 8 N at a mean 2.92 Å", "Voronoi_volume_A3": 10.8}, "guest_to_neighbours_A": {"Ta": [2.25, 2.25, 2.25, 2.25, 2.25, 2.25], "N": [2.88, 2.88, 2.92, 2.92, 2.92, 2.92, 2.92, 2.92]}, "guest_Voronoi_volume_A3": 11.0, "largest_move_of_the_host_A": 0.03, "guest_Bader_charge_e": -1.33}}], "at_the_boundary": [{"form": "in place of N, 1.0 Å from the plane", "such_places_per_nm2": 4.46, "r²SCAN": {"site_without_the_guest": {"neighbours": "5 Ta at a mean 2.15 Å and 8 N at a mean 2.74 Å", "Voronoi_volume_A3": 10.3}, "guest_to_neighbours_A": {"Ta": [2.13, 2.13, 2.22, 2.22, 2.26], "N": [2.56, 2.56, 2.67, 2.67, 2.77, 2.77, 2.88, 2.88]}, "guest_Voronoi_volume_A3": 10.5, "largest_move_of_the_host_A": 0.06, "guest_Bader_charge_e": -1.32, "segregation_energy_eV": -1.36}}, {"form": "in place of N, 1.1 Å from the plane (the roomiest site)", "such_places_per_nm2": 4.46, "r²SCAN": {"site_without_the_guest": {"neighbours": "4 Ta at a mean 2.10 Å and 6 N at a mean 2.82 Å", "Voronoi_volume_A3": 11.7}, "guest_to_neighbours_A": {"Ta": [1.98, 2.11, 2.11, 2.23], "N": [2.54, 2.8, 2.8, 2.87, 2.87, 2.95]}, "guest_Voronoi_volume_A3": 12.0, "largest_move_of_the_host_A": 0.09, "guest_Bader_charge_e": -1.31, "segregation_energy_eV": -1.32}}, {"form": "in place of N, 1.4 Å from the plane (the tightest site)", "such_places_per_nm2": 4.46, "r²SCAN": {"site_without_the_guest": {"neighbours": "5 Ta at a mean 2.12 Å and 7 N at a mean 2.75 Å", "Voronoi_volume_A3": 10.1}, "guest_to_neighbours_A": {"Ta": [2.09, 2.15, 2.15, 2.18, 2.18], "N": [2.52, 2.57, 2.57, 2.75, 2.88, 2.88, 2.98]}, "guest_Voronoi_volume_A3": 10.3, "largest_move_of_the_host_A": 0.03, "guest_Bader_charge_e": -1.35, "segregation_energy_eV": -1.18}}, {"form": "in place of N, 2.4 Å from the plane", "such_places_per_nm2": 4.46, "r²SCAN": {"site_without_the_guest": {"neighbours": "5 Ta at a mean 2.13 Å and 6 N at a mean 2.80 Å", "Voronoi_volume_A3": 11.6}, "guest_to_neighbours_A": {"Ta": [2.12, 2.16, 2.16, 2.18, 2.18], "N": [2.57, 2.75, 2.82, 2.84, 2.88, 2.88]}, "guest_Voronoi_volume_A3": 12.0, "largest_move_of_the_host_A": 0.04, "guest_Bader_charge_e": -1.36, "segregation_energy_eV": -0.86}}, {"form": "in place of N, 3.3 Å from the plane", "such_places_per_nm2": 4.46, "r²SCAN": {"site_without_the_guest": {"neighbours": "5 Ta at a mean 2.13 Å and 9 N at a mean 2.88 Å", "Voronoi_volume_A3": 10.6}, "guest_to_neighbours_A": {"Ta": [2.17, 2.17, 2.2, 2.2, 2.22], "N": [2.66, 2.66, 2.79, 2.81, 2.88, 2.88, 2.9, 3.0, 3.21]}, "guest_Voronoi_volume_A3": 11.3, "largest_move_of_the_host_A": 0.21, "guest_Bader_charge_e": -1.35, "segregation_energy_eV": -0.85}}, {"form": "in place of N, 2.3 Å from the plane", "such_places_per_nm2": 4.46, "r²SCAN": {"site_without_the_guest": {"neighbours": "5 Ta at a mean 2.10 Å and 5 N at a mean 2.79 Å", "Voronoi_volume_A3": 10.5}, "guest_to_neighbours_A": {"Ta": [2.03, 2.13, 2.13, 2.18, 2.18], "N": [2.52, 2.71, 2.86, 2.88, 2.88]}, "guest_Voronoi_volume_A3": 10.7, "largest_move_of_the_host_A": 0.04, "guest_Bader_charge_e": -1.37, "segregation_energy_eV": -0.82}}], "lowest_form": {"segregation_energy_eV": {"r²SCAN": -1.36, "PBEsol": -1.25, "RPBE": -1.25}, "agreement": "The methods agree on the sign. In r²SCAN, PBEsol and RPBE the boundary binds the guest. They span 0.11 eV, or 8% of the largest."}, "cohesion": {"method": "The cell is parted at the weakest cut that was found for the clean boundary (others may be as weak) by 13 Å of vacuum, with a dipole correction, and relaxed. The change in the work of separation is the guest's energy on the faces less that in its lowest form at the boundary (Rice and Wang's measure), so a positive one strengthens it and a negative one embrittles it. This is ideal brittle parting, with no plasticity, and it matters only as far as the guest gathers there. r²SCAN relaxed 3 of the potential's forms on the faces.", "lab_check": "Too few measurements could be compared to pass or fail our changes to cohesion in conducting compounds. r²SCAN had the right sign for 0 of 2 guests that mechanical tests find to strengthen NiAl's boundaries, or for 2 of 2 with the guest left where the cut finds it. No other compound was checked.", "doubts": ["Some of these results are doubtful; see the notes after them."], "with_the_guest_in_its_lowest_form_on_or_just_under_either_face": {"form": "in place of N, in the outermost plane of a face that ends in N and Ta", "r²SCAN": {"site_without_the_guest": {"neighbours": "3 Ta at a mean 2.01 Å"}, "guest_to_neighbours_A": {"Ta": [1.91, 2.09, 2.09]}, "largest_move_of_the_host_A": 0.08, "guest_Bader_charge_e": -1.25, "change_in_work_function_eV": 0.21, "segregation_energy_eV": -2.07}}, "with_the_guest_left_where_that_cut_finds_it": {"form": "in place of N, 1.0 Å beneath the outermost plane of a face that ends in Ta, though open to the vacuum", "r²SCAN": {"site_without_the_guest": {"neighbours": "4 Ta at a mean 2.13 Å and 6 N at a mean 2.90 Å"}, "guest_to_neighbours_A": {"Ta": [2.16, 2.16, 2.25, 2.25, 2.61], "N": [2.68, 2.68, 2.85, 2.85, 2.9, 2.9]}, "largest_move_of_the_host_A": 0.13, "guest_Bader_charge_e": -1.36, "change_in_work_function_eV": -0.12, "segregation_energy_eV": -0.99}, "change_in_work_of_separation_eV_per_guest": {"r²SCAN": 0.37, "PBEsol": 0.45, "RPBE": 0.35}}, "notes_on_the_results": {"doubts": ["In r²SCAN, PBEsol and RPBE, on the faces, the cell without the guest is magnetic, and the guest can change its moments."]}}, "structure": {"about": "The lowest form at the boundary, relaxed in r²SCAN, in Å, from the guest outwards. The boundary is normal to z.", "cell": [[5.769, 7.769, 0.0], [-5.769, 7.769, 0.0], [0.0, 0.0, 26.08]], "atoms": "O 0.00 0.00 0.00; Ta -1.45 -1.45 -0.59; Ta 1.45 -1.45 -0.59; Ta 1.46 0.95 1.37; Ta -1.46 0.95 1.37; Ta 0.00 1.37 -1.79; N 1.43 2.10 -0.34; N -1.43 2.10 -0.34; N -1.43 -0.20 -2.24; N 1.43 -0.20 -2.24; N -1.44 -1.07 2.11; N 1.44 -1.07 2.11; N 2.88 -0.02 0.02; N -2.88 -0.02 0.02; Ta 0.00 -0.43 3.55; Ta 0.00 3.60 0.07; Ta 2.88 1.33 -1.74; Ta -2.88 1.33 -1.74; Ta 0.00 -0.86 -3.68; N -1.45 -3.31 -1.25; N 1.45 -3.31 -1.25; N 1.44 1.16 3.42; N -1.44 1.16 3.42; Ta 1.44 -3.02 2.43; Ta -1.44 -3.02 2.43; Ta 0.00 -4.17 0.08; N 1.44 2.47 -3.10; N -1.44 2.47 -3.10; Ta 0.00 -3.64 -2.76; Ta 4.32 -1.40 -0.59; Ta -4.32 -1.40 -0.59; Ta 2.89 -0.44 3.56; Ta -2.89 -0.44 3.56; Ta 2.88 3.59 0.07; Ta -2.88 3.59 0.07; Ta 4.32 0.93 1.35; Ta -4.32 0.93 1.35; Ta -2.88 -0.85 -3.68; Ta 2.88 -0.85 -3.68; N -1.44 4.48 -1.24; N 1.44 4.48 -1.24; N -4.32 -0.20 -2.26; N 4.32 -0.20 -2.26; N -4.33 -1.09 2.15; N 4.33 -1.09 2.15; N -1.44 -2.52 -4.04; N 1.44 -2.52 -4.04; Ta 0.00 4.14 -2.76; Ta 0.00 2.30 4.50; Ta 0.00 1.92 -4.69; N 1.44 0.25 -5.00; N -1.44 0.25 -5.00; Ta -2.89 -3.63 -2.76; Ta 2.89 -3.63 -2.76; N -1.44 -1.06 5.16; N 1.44 -1.06 5.16; Ta -1.44 4.74 2.44; Ta 1.44 4.74 2.44; N 4.33 1.15 3.41; N -4.33 1.15 3.41; Ta 2.89 2.30 4.50; Ta -2.89 2.30 4.50; Ta 2.88 1.92 -4.68; Ta -2.88 1.92 -4.68; N -1.44 -5.66 -0.34; N 1.44 -5.66 -0.34; N 1.44 -3.89 4.30; N -1.44 -3.89 4.30; N -1.44 3.88 4.31; N 1.44 3.88 4.31; Ta 0.00 -2.72 5.44; N -1.44 -5.31 -3.09; N 1.44 -5.31 -3.09; Ta 0.00 -3.08 -5.64; Ta 0.00 0.05 6.44; N 1.44 1.73 6.12; N -1.44 1.73 6.12; Ta 0.00 -0.30 -6.59; N -4.33 0.25 -5.00; N 4.33 0.25 -5.00; Ta 0.00 -6.43 -1.75; Ta -2.88 -2.72 5.44; Ta 2.88 -2.72 5.44; N -1.45 5.26 -4.04; N 1.45 5.26 -4.04; N -4.33 -1.06 5.17; N 4.33 -1.06 5.17; N -1.44 3.02 -5.97; N 1.44 3.02 -5.97; Ta -2.88 -3.08 -5.64; Ta 2.88 -3.08 -5.64; Ta -2.88 0.05 6.45; Ta 2.88 0.05 6.45; Ta 0.00 -5.47 4.50; Ta -2.88 -0.30 -6.59; Ta 2.88 -0.30 -6.59; Ta 0.00 4.69 -5.64; N -1.44 -1.98 -6.92; N 1.44 -1.98 -6.92; Ta 0.00 5.04 5.45; Ta 0.00 -5.85 -4.68; N 4.33 1.73 6.12; N -4.33 1.73 6.12; N 0.00 7.74 0.02; N 1.44 -4.75 -5.97; N -1.44 -4.75 -5.97; Ta 0.00 6.92 -3.69; N -1.44 -3.27 7.06; N 1.44 -3.27 7.06; Ta 0.00 2.83 7.40; Ta 0.00 2.48 -7.60; N 1.44 0.82 -7.87; N -1.44 0.82 -7.87; Ta 0.00 7.33 3.56; N -1.44 -0.50 8.04; N 1.44 -0.50 8.04; Ta -2.88 2.83 7.39; Ta 2.89 2.83 7.39; Ta -2.88 2.48 -7.59; Ta 2.88 2.48 -7.59; N -1.44 4.50 7.07; N 1.44 4.50 7.07; Ta 0.00 -2.17 8.35; Ta 0.00 -4.94 7.39; Ta 0.00 -2.54 -8.54; N -4.33 0.82 -7.87; N 4.33 0.82 -7.87; Ta -2.88 -2.17 8.35; Ta 2.88 -2.17 8.35; N -1.44 5.79 -6.92; N 1.44 5.79 -6.92; N -4.33 -0.50 8.04; N 4.33 -0.50 8.04; Ta 0.00 -5.29 -7.59; Ta -2.88 -2.54 -8.54; Ta 2.88 -2.54 -8.54; Ta 0.00 0.60 9.35; N -1.44 2.27 9.00; N 1.44 2.27 9.00; Ta 0.00 0.19 -9.48; N -1.44 3.64 -8.73; N 1.44 3.64 -8.73; N -1.44 -4.13 -8.73; N 1.44 -4.13 -8.73; Ta -2.88 0.60 9.35; Ta 2.88 0.60 9.35; N -1.44 -1.40 -9.63; N 1.44 -1.40 -9.63; Ta -2.88 0.19 -9.48; Ta 2.88 0.19 -9.48; Ta 0.00 7.47 -6.59; Ta 0.00 5.23 -8.54; Ta 0.00 -7.71 6.45; Ta 0.00 5.60 8.35; N 1.44 -2.71 9.94; N -1.44 -2.71 9.94; N -4.33 -1.40 -9.63; N 4.33 -1.40 -9.63; N -1.44 -5.50 9.00; N 1.44 -5.50 9.00; Ta 0.00 3.38 10.28; N 1.44 -0.05 10.78; N -1.44 -0.05 10.78; N -1.44 0.85 -10.89; N 1.44 0.85 -10.89; Ta -1.44 2.78 -10.60; Ta 1.44 2.78 -10.60; Ta 0.00 -4.39 10.28; Ta -2.88 3.38 10.28; Ta 2.88 3.38 10.28; N -1.44 5.06 9.94; N 1.44 5.06 9.94; Ta 0.00 -1.59 11.29; N 4.33 -0.05 10.78; N -4.33 -0.05 10.78; N 4.33 0.85 -10.89; N -4.33 0.85 -10.89; Ta 2.88 -1.59 11.29; Ta -2.88 -1.59 11.29; Ta 0.00 -7.16 9.35; Ta 1.44 -4.99 -10.60; Ta -1.44 -4.99 -10.60; Ta 1.44 -1.18 -11.69; Ta -1.44 -1.18 -11.69; Ta 0.00 -7.58 -9.48; N 1.44 3.04 11.79; N -1.44 3.04 11.79; Ta 4.33 -1.18 -11.69; Ta -4.33 -1.18 -11.69; Ta -1.44 1.15 12.45; Ta 1.44 1.15 12.45; N -1.44 -4.73 11.79; N 1.44 -4.73 11.79; Ta 0.00 6.18 11.29; N -1.44 -2.36 12.70; N 1.44 -2.36 12.70; N 0.00 -0.22 -13.01; Ta 4.33 1.15 12.45; Ta -4.33 1.15 12.45; N -2.88 -0.23 -13.01; N 2.88 -0.22 -13.01; Ta 0.00 -3.84 -12.97; Ta 0.00 3.92 -12.97; Ta 2.88 -3.84 -12.97; Ta -2.88 -3.85 -12.97; N 1.44 5.41 12.70; N -1.44 5.41 12.70; N 0.00 7.54 -13.01"}, "run_times": ["relaxations with the learned potential PET-MAD, which propose the guest's sites, 3 runs (128 to 208 atoms): 107 to 380 s each on 16 vCPUs (AMD EPYC, Intel Xeon).", "r²SCAN relaxation, 2 runs (128 atoms): 329 to 571 s each on 8 vCPUs (Intel Xeon).", "r²SCAN single point, with a search for lower electronic states, in the DFT code, 9 runs (128 to 208 atoms): 715 to 3,501 s each on 16 vCPUs (AMD EPYC, Intel Xeon, Intel Xeon 6975P-C).", "PBEsol stresses of the perfect crystal, for its lattice, in the DFT code (2 atoms): 7 s on 16 vCPUs (AMD EPYC).", "PBEsol single point, with a search for lower electronic states, in the DFT code, 2 runs (128 atoms): 342 to 375 s each on 16 vCPUs (AMD EPYC, Intel Xeon).", "RPBE stresses of the perfect crystal, for its lattice, in the DFT code (2 atoms): 10 s on 16 vCPUs (AMD EPYC).", "RPBE single point, with a search for lower electronic states, in the DFT code, 2 runs (128 atoms): 832 to 957 s each on 16 vCPUs (Intel Xeon).", "r²SCAN relaxation, 9 runs (208 atoms): 428 to 1,433 s each on 16 vCPUs (AMD EPYC, Intel Xeon, Intel Xeon 6975P-C, Intel Xeon Platinum 8488C).", "PBEsol single point, with a search for lower electronic states, in the DFT code, 5 runs (208 atoms): 41 to 226 s each on one H100.", "RPBE single point, with a search for lower electronic states, in the DFT code, 5 runs (208 atoms): 34 to 170 s each on one H100.", "r²SCAN relaxation, 5 runs (208 atoms): 87 to 136 s each on one H100.", "r²SCAN single point, with a search for lower electronic states, in the DFT code, 3 runs (208 atoms): 304 to 332 s each on one H100."]}